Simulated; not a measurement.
{"formula": "CaPd4CuGa2", "space_group": "R-3m", "property": "optical response and colour of a metal", "method": {"name": "r²SCAN", "program": "dft", "known_error": "In our tests on 21 metals, its reflectance near 633 nm missed the measured one by 4 percentage points in the median, but by 19 to 28 in copper, TiN and AuAl₂, and in an earlier test by 38 in VN."}, "notes": ["The spectrum is that of independent particles, without local fields or spin–orbit coupling. The free electrons' damping isn't calculated, but taken as 0.1 eV. The transitions between bands are smeared by 0.1 eV, and their lifetimes, which would smooth peaks and dips, are left out.", "A reflectance is a flat surface's at normal incidence, and the colour is that of its mirror reflection in daylight. They and ε are means over polarisations. The film is free-standing and has that mean ε, and the sunlight is AM1.5G. The sphere is far smaller than the wavelength, and a value for a range is a mean over photon energy.", "The lowest plasmon is taken as the first energy at which ε₁ rises through zero with an ε₂ under 2, or under 5 if that zero is sharp. The strongest peak of energy loss can lie far higher. Over 8 eV ε₁ often grazes zero, so the plasmon can be many eV wide, and another zero could have counted. Its energy hasn't been tested against measurement."], "structure": {"cell": {"a": 4.264, "c": 25.291}, "sites": [["Ca", "3a", 0, 0, 0], ["Pd", "6c", 0, 0, 0.1296], ["Pd", "6c", 0, 0, 0.4022], ["Cu", "3b", 0, 0, 0.5], ["Ga", "6c", 0, 0, 0.2366]], "relaxed_in": "r²SCAN", "starting_structure": "a calculated one from the Alexandria database"}, "values": {"unscreened_plasma_energy_of_free_electrons_eV": 5.71, "least_unscreened_plasma_energy_over_polarisations_eV": 4.51, "polarisation_of_plasmon_and_onset": "across c", "lowest_plasmon_eV": 11.84, "interband_onset_eV": null, "reflectance_percent": {"450 nm": 49, "550 nm": 55, "633 nm": 59, "650 nm": 59}, "permittivity_at_633_nm": {"ε1": -5.1, "ε2": 14}, "interband_ε2": {"0.5 eV": 69, "0.75 eV": 30, "1 eV": 13, "1.25 eV": 11, "1.5 eV": 9.8, "2 eV": 13, "3 eV": 7.9, "5 eV": 5.6}, "plasmonic_quality_−ε1/ε2_at_633_nm": 0.38, "colour_CIELAB": {"L*": 79, "a*": 0, "b*": 6, "C*": 6}, "sunlight_absorbed_by_an_opaque_piece_percent": 34, "daylight_through_a_10_nm_film_percent": 34, "width_of_hyperbolic_range_eV": 0.0, "absorption_of_a_small_sphere_in_water_um2_per_um3": {"400 to 700 nm": 27, "700 to 1350 nm": 6.0}, "mean_interband_ε2_from_800_to_2500_nm": 21}, "ground_state": {"method": "r²SCAN", "program": "dft", "energy_above_hull_meV_per_atom": 88, "magnetic_order": "none"}, "notes_on_the_results": {"notes": ["The free electrons' plasma energy is 5.71 eV (6.2 across c and 4.5 along c). The plasmon is given for light polarised across c, where the crystal conducts best. That polarisation's ε₁ first rises through zero at 4.24 eV, but with an ε₂ of 5.9 that is too damped to count as a plasmon. The lowest zero that is sharp, or has little loss, is the plasmon at 11.84 eV.", "Up to 8 eV, the mean ε₂ of the transitions between bands has a local peak of 13 at 1.9 eV. For light polarised across c, the ε₂ of the transitions between bands is already over 1 at 0.3 eV, the lowest energy that is looked at, so no onset is given. A clear window, in which it stays under 1 just above the plasmon, is looked for only where the plasmon lies under 5 eV.", "At 633 nm, depending on the polarisation, it reflects 60% across c and 56% along c, a contrast of 4 points.", "The absorption of a small sphere of it in water has no strong, clear peak between 0.5 and 5 eV, but rises to 72 μm² per μm³ by 5 eV. The sphere's plasmon needs ε₁ near −3.5 and a small ε₂.", "From 5.07 eV to 6.69 eV, ε₁ is negative for one polarisation and positive for another, and that is the widest of several such stretches. But to count as hyperbolic it has to be larger in size than ε₂ in both, and no such range is 0.05 eV wide. Within that stretch it comes nearest at 6.03 eV, where ε is −0.86 + 3.9i across c and 0.83 + 4.0i along c."]}, "run_times": {"this_property": ["r²SCAN single point with independent-particle optics (8 atoms, 500 k-points, 130 bands, k·p interpolation between the k-points): 2.7 min on 4 vCPUs (Intel Xeon)."]}}